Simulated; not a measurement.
{"formula": "Mn4OF6", "space_group": "P6_3mc", "property": "effective masses", "method": {"name": "r²SCAN+U without spin–orbit coupling or phonons, as the bare bands' conductivity masses, averaged over each edge's carriers at 300 K", "program": "The DFT code and BoltzTraP2 26.3.1"}, "notes": ["A carrier's mass is the harmonic mean over directions.", "The distance to the next band is the least at one k-point, among the states within 0.1 eV of the edge.", "The masses are averaged over magnetic domains.", "The moments are held in their order, which a real crystal may have lost at 300 K. Another order, even of nearly the same energy, can halve or double a heavy mass.", "These masses can depend strongly on the U, and with the same U two codes differed by a quarter in one of our tests. Real carriers in such a crystal may hop as small polarons, which are left out.", "Coordinates of k are in the reciprocal axes of the conventional cell.", "The remaining notes are on the crystal's structure and ground state.", "In our tests on five chlorides and bromides, the gap in r²SCAN with a U was up to 1.5 eV too narrow. We have tested no fluoride, whose gap may be several eV too narrow.", "r²SCAN+U can choose the wrong magnetic order, or give one to a crystal that really has none."], "caution": "Some of these results are doubtful; see the notes after them.", "values": {"electron_mass_mₑ": 0.52, "electron_density_of_states_mass_mₑ": 0.51, "effective_density_of_conduction_states_at_300_K_per_cm3": 9.2e+18, "conduction_bottom_at": "Γ", "distance_to_the_next_conduction_band_of_its_spin_eV": 1.76, "hole_mass_mₑ": 8.0, "hole_masses_by_direction_mₑ": {"in the ab plane": 10, "along c": 5.6}, "hole_density_of_states_mass_mₑ": 9.6, "effective_density_of_valence_states_at_300_K_per_cm3": 7.4e+20, "valence_top_at": "near k = (0.36, 0.19, 0)", "distance_to_the_next_valence_band_of_its_spin_eV": 0.06}, "structure": {"cell": {"a": 7.32, "c": 5.52}, "sites": [["Mn", "2b", "1/3", "2/3", 0], ["Mn", "6c", 0.1842, 0.8158, 0.4785], ["O", "2b", "1/3", "2/3", 0.3526], ["F", "6c", 0.1295, 0.8705, 0.0861], ["F", "6c", 0.4591, 0.5409, 0.7552]], "relaxed_in": "r²SCAN+U (U = 1.7 eV on Mn)", "starting_structure": "a calculated one from the Alexandria database"}, "ground_state": {"method": "r²SCAN+U", "program": "dft", "energy_above_hull_meV_per_atom": 53, "magnetic_order": "antiferromagnetic"}, "notes_on_the_results": {"notes": ["The remaining notes are on the crystal's structure and ground state.", "Another structure of this formula, one from the Materials Project in space group P4_2/nmc, lies 49 meV per atom below the crystal.", "In its magnetic order, a distortion strains the crystal by up to 0.3% and shifts atoms by up to 0.01 Å, which is averaged out in the structure that is given."], "on_the_method": {"known_error": "We have no test on magnets or on bands as narrow as its holes', whose masses depend strongly on the functional and the U, and whose real carriers often hop as small polarons."}}, "run_times": {"this_property": ["r²SCAN+U single point with band energies, 7 runs (22 atoms, 175 k-points, spin-polarised): from 15 s (bands at 1 k-point) to 4.3 min (bands at 320 k-points) on 16 vCPUs, summing to 11 min.", "BoltzTraP2, band interpolation and Boltzmann transport (22 atoms, 8 bands, 437 irreducible k-points): 20 s on 4 vCPUs (AMD EPYC).", "Together these used 3.0 vCPU-hours."]}}